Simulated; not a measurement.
{"material": "amorphous SiO₂/largely crystalline HfO₂ with an oxide layer of 75% Zr and 25% Ta", "family": "dipole layers between amorphous silica and largely crystalline hafnia", "design": {"dopant": "Zr", "codopant": "Ta", "share": 25}, "added_cations_1e14_per_cm2": {"Ta": 1.81, "Zr": 5.44}, "method": "Learned potentials made this structure. NEP89 quenched the two films, and PET-MAD relaxed them, and then, with every mass set to 25 u, melted the middle of the stack at 5000 K, held it at 3200 K for 4.5 ps, cooled it to 1400 K in 9 ps and then to 100 K, and relaxed it. r²SCAN at 500 eV (PAW, Γ point, dipole correction) then relaxed it for up to 12 steps, towards 0.12 eV/Å. Atoms tagged 0 stayed where the potentials put them, and those tagged 2 moved as one body. The undoped stacks' and crystalline oxides' values were calculated beforehand in the DFT code, with the same PAW files. A threshold shift is the vacuum step of a blank, which is the same stack with a layer of HfO₂, less this stack's.", "check_against_measurements": "This method missed its check: for six elements, differences between mean shifts were 0.32 V off, where 0.25 was allowed and predicting no change gives 0.44. That supports a large change's direction, and not its size. The other quantities are unchecked. No measured shift was compared for Zr.", "limits": "There is no silicon channel, gate metal or fixed charge, and the layer was put at the interface by hand. The potentials have no explicit long-range electrostatics. PET-MAD's energies favour large dipoles more than r²SCAN's do, so it probably exaggerates differences between layers. The slab's free faces can set its gap. The melt's height is fixed by an assumed volume for each oxide, which the added thickness mostly repeats.", "note": "This is one small glass. Its step scatters from glass to glass by 0.6 to 1.2 V, depending on the layer, so only the mean of many is a prediction. A state's shares are as the DFT code divides it among the atoms, and another division would give other shares.", "zero_of_the_shifts": "The blank only adds HfO₂ to HfO₂, which should shift nothing, yet its vacuum step lies 0.26 ± 0.05 V from that of the stack with no layer, for an unknown cause. So the zero of these shifts is unsure by about that much, and those from the blank were mostly more negative than the measured ones. This layer's mean shift is negative from the blank and positive from the stack with no layer, so the calculation doesn't show which way it moves a threshold.", "threshold_shift_of_all_cells_V": {"mean": -0.126, "standard_error": 0.059, "cells": 127, "mean_from_the_stack_with_no_layer": 0.139}, "r2SCAN": {"vacuum_step_hafnia_less_silica_eV": 0.773, "slab_gap_eV": 2.368, "highest_filled_state_shares": {"O": 0.95, "Si": 0.0, "Hf": 0.04, "Zr": 0.0, "Ta": 0.0}, "lowest_empty_state_shares": {"O": 0.32, "Si": 0.03, "Hf": 0.0, "Zr": 0.65, "Ta": 0.0}, "threshold_shift_V": -2.069, "largest_force_left_eV_per_angstrom": 0.113, "dopants": {"Ta": {"effective_coordination_number": 4.09, "oxygen_bond_angstrom": 1.862, "share_of_its_oxygens_on_Si": 0.44, "share_of_its_oxygens_on_Hf": 0.44}, "Zr": {"effective_coordination_number": 5.16, "oxygen_bond_angstrom": 2.08, "share_of_its_oxygens_on_Si": 0.32, "share_of_its_oxygens_on_Hf": 0.57}}, "Si_O_Si_bridges": 41, "oxygens_on_one_Si": 14, "O_O_bonds": 0}, "structure_from_the_learned_potentials": {"cell_angstrom": [10.5, 10.5, 29.0], "elements": "O O Si O O O O Si O O O Si O O O Si O Si Si O O O O O O O Si O Si Si O O O Si O O Si O Si O Si O O O O Si O O Si O Si O O O O Si O O Si O O Si Si O O Si Si O Si Si O O O O Hf O O O O O O O O O Hf Hf O Hf Hf O O Hf O Hf O O O Hf O Hf Hf O O O O O O Hf Hf O O O Hf Hf O O Hf O Hf O O Hf O O O Hf O O O O Hf Hf O Hf O O O Hf O O O O Hf Hf O Zr O O O O O O O O Zr O Zr O O O Zr Zr O Ta O O Ta Zr O", "tags": "1000100110000110010010110010011010101111100110011111001110000100111100112212111222122212111221121121212122212211121212112222122111122211211121211111111111111111111111111", "positions_angstrom": [[6.154, 8.699, 9.723], [10.329, 9.98, 5.262], [3.38, 1.358, 5.965], [6.757, 5.049, 8.159], [0.928, 9.327, 9.608], [6.169, 8.656, 5.462], [4.841, 9.188, 7.644], [2.826, 1.582, 11.482], [1.063, 9.624, 14.315], [3.032, 5.545, 5.037], [8.821, 7.913, 5.338], [7.364, 7.682, 6.005], [7.902, 3.769, 6.19], [7.437, 2.45, 13.323], [2.968, 9.218, 16.419], [0.332, 0.782, 6.08], [10.494, 8.426, 7.37], [4.069, 2.15, 8.991], [10.331, 9.633, 8.459], [9.469, 2.91, 8.186], [8.764, 4.648, 10.194], [4.723, 3.605, 8.786], [6.139, 5.23, 10.533], [3.533, 8.447, 9.869], [10.488, 4.592, 6.482], [1.016, 7.548, 5.071], [9.95, 3.792, 9.492], [3.54, 8.05, 5.699], [9.413, 3.357, 6.625], [7.699, 5.728, 10.758], [9.392, 0.987, 12.198], [0.295, 0.471, 7.684], [10.446, 2.808, 10.649], [10.304, 8.426, 5.74], [4.728, 6.506, 8.695], [1.853, 0.997, 5.645], [2.198, 9.12, 10.54], [8.156, 7.106, 10.015], [0.411, 3.277, 14.802], [8.281, 0.155, 14.454], [10.449, 2.2, 12.141], [9.912, 2.078, 5.758], [6.963, 6.157, 5.702], [6.909, 0.165, 12.135], [0.723, 4.698, 8.951], [3.625, 4.202, 5.803], [1.872, 6.428, 7.202], [7.695, 6.055, 12.309], [7.701, 8.336, 9.115], [2.874, 2.405, 10.085], [5.453, 5.045, 9.084], [1.51, 1.759, 12.337], [3.558, 1.579, 7.572], [3.666, 2.724, 5.113], [3.7, 9.023, 13.67], [4.792, 8.132, 8.901], [2.908, 0.014, 10.961], [4.324, 0.111, 5.498], [2.386, 6.914, 5.719], [5.187, 4.408, 6.17], [7.48, 7.823, 7.605], [2.136, 8.664, 13.504], [4.714, 9.126, 6.043], [2.556, 3.998, 7.026], [1.766, 8.448, 11.914], [8.011, 0.949, 13.087], [7.435, 6.764, 13.749], [10.129, 3.192, 13.367], [6.7, 4.818, 6.548], [1.29, 4.928, 7.438], [6.114, 7.604, 14.036], [8.811, 9.534, 9.094], [6.407, 5.689, 23.899], [1.157, 8.443, 22.138], [1.074, 0.204, 16.268], [1.149, 5.716, 21.947], [1.455, 1.76, 17.921], [8.238, 6.91, 17.888], [8.129, 9.71, 18.265], [4.661, 8.445, 22.126], [4.659, 0.47, 21.942], [6.407, 0.439, 23.894], [6.47, 7.052, 19.891], [2.904, 5.691, 23.893], [9.91, 9.563, 22.436], [8.155, 1.726, 23.531], [9.924, 4.657, 20.421], [8.156, 6.975, 23.529], [1.205, 0.662, 19.824], [2.866, 1.848, 20.085], [3.148, 3.769, 16.573], [4.657, 1.728, 23.525], [4.656, 3.194, 22.136], [4.661, 0.769, 19.865], [2.845, 4.564, 20.273], [9.907, 8.128, 23.963], [6.286, 9.188, 16.424], [8.125, 0.657, 19.811], [6.405, 8.13, 23.95], [4.664, 6.02, 19.796], [4.657, 6.98, 23.52], [6.352, 1.648, 15.73], [6.405, 2.88, 23.96], [4.677, 2.103, 18.307], [1.153, 3.191, 22.135], [9.904, 5.686, 23.899], [8.163, 8.44, 22.138], [10.028, 2.728, 17.933], [9.902, 4.31, 22.428], [9.903, 2.878, 23.956], [6.737, 4.131, 16.66], [7.858, 1.828, 18.024], [8.264, 5.777, 19.842], [2.903, 4.311, 22.428], [9.841, 7.095, 19.998], [2.91, 8.13, 23.95], [2.91, 8.538, 18.494], [9.91, 0.438, 23.908], [6.33, 3.27, 18.558], [4.653, 4.576, 18.479], [2.904, 2.879, 23.956], [2.91, 9.562, 22.425], [8.162, 0.464, 21.951], [4.658, 5.715, 21.943], [9.917, 9.79, 20.229], [1.155, 1.726, 23.528], [2.911, 0.438, 23.892], [10.129, 6.315, 15.895], [1.187, 1.912, 15.174], [6.477, 9.8, 20.271], [2.929, 3.31, 18.598], [6.407, 4.311, 22.43], [8.153, 3.187, 22.136], [1.154, 6.977, 23.527], [1.155, 7.282, 18.248], [1.489, 4.476, 14.5], [8.154, 5.714, 21.947], [1.106, 5.808, 19.782], [2.94, 7.058, 19.959], [2.808, 9.784, 20.248], [1.152, 0.468, 21.947], [1.028, 4.26, 18.399], [6.413, 9.563, 22.425], [8.471, 5.335, 16.592], [9.924, 1.79, 19.73], [5.203, 0.062, 11.304], [4.648, 9.821, 18.521], [7.538, 5.458, 14.743], [4.258, 1.544, 12.247], [9.774, 0.991, 16.744], [10.148, 8.996, 16.366], [6.535, 4.52, 20.222], [6.45, 1.828, 20.111], [8.807, 7.694, 13.925], [6.294, 8.577, 18.53], [4.64, 7.384, 18.027], [6.424, 3.358, 14.791], [9.802, 3.683, 15.975], [1.132, 9.822, 18.262], [3.876, 6.493, 15.519], [9.966, 8.463, 18.544], [4.646, 8.355, 15.447], [4.614, 3.985, 14.153], [3.244, 4.792, 15.127], [8.565, 4.308, 18.358], [5.14, 1.094, 9.64], [10.387, 7.816, 14.919], [7.718, 0.35, 16.371], [1.554, 7.249, 14.107]]}, "structure_after_r2SCAN": {"cell_angstrom": [10.5, 10.5, 29.0], "elements": "O O Si O O O O Si O O O Si O O O Si O Si Si O O O O O O O Si O Si Si O O O Si O O Si O Si O Si O O O O Si O O Si O Si O O O O Si O O Si O O Si Si O O Si Si O Si Si O O O O Hf O O O O O O O O O Hf Hf O Hf Hf O O Hf O Hf O O O Hf O Hf Hf O O O O O O Hf Hf O O O Hf Hf O O Hf O Hf O O Hf O O O Hf O O O O Hf Hf O Hf O O O Hf O O O O Hf Hf O Zr O O O O O O O O Zr O Zr O O O Zr Zr O Ta O O Ta Zr O", "tags": "1000100110000110010010110010011010101111100110011111001110000100111100112212111222122212111221121121212122212211121212112222122111122211211121211111111111111111111111111", "positions_angstrom": [[6.09, 8.672, 9.714], [10.329, 9.98, 5.262], [3.38, 1.358, 5.965], [6.757, 5.049, 8.159], [0.9, 9.375, 9.648], [6.169, 8.656, 5.462], [4.841, 9.188, 7.644], [2.959, 1.381, 11.402], [1.339, 9.344, 14.358], [3.032, 5.545, 5.037], [8.821, 7.913, 5.338], [7.364, 7.682, 6.005], [7.902, 3.769, 6.19], [7.634, 2.183, 13.263], [3.255, 8.931, 16.436], [0.332, 0.782, 6.08], [10.494, 8.426, 7.37], [4.166, 2.115, 8.975], [10.331, 9.633, 8.459], [9.469, 2.91, 8.186], [8.786, 4.635, 10.127], [4.723, 3.605, 8.786], [6.155, 5.224, 10.536], [3.343, 8.218, 9.62], [10.488, 4.592, 6.482], [1.016, 7.548, 5.071], [9.984, 3.758, 9.504], [3.54, 8.05, 5.699], [9.413, 3.357, 6.625], [7.73, 5.681, 10.758], [9.537, 0.778, 12.061], [0.295, 0.471, 7.684], [10.498, 2.78, 10.655], [10.304, 8.426, 5.74], [4.768, 6.463, 8.626], [1.853, 0.997, 5.645], [2.24, 9.049, 10.469], [8.111, 7.104, 10.042], [0.712, 2.957, 14.783], [8.567, -0.106, 14.39], [10.572, 2.004, 12.076], [9.912, 2.078, 5.758], [6.963, 6.157, 5.702], [7.11, -0.092, 12.089], [0.744, 4.673, 8.946], [3.625, 4.202, 5.803], [1.872, 6.428, 7.202], [7.844, 5.878, 12.308], [7.675, 8.322, 9.124], [2.985, 2.308, 10.079], [5.466, 5.026, 9.094], [1.594, 1.431, 12.171], [3.558, 1.579, 7.572], [3.666, 2.724, 5.113], [3.946, 8.69, 13.7], [4.742, 8.077, 8.856], [3.158, -0.132, 10.735], [4.324, 0.111, 5.498], [2.386, 6.914, 5.719], [5.187, 4.408, 6.17], [7.48, 7.823, 7.605], [2.379, 8.416, 13.489], [4.714, 9.126, 6.043], [2.556, 3.998, 7.026], [1.945, 8.433, 11.889], [8.225, 0.693, 13.051], [7.679, 6.473, 13.813], [10.354, 2.903, 13.379], [6.7, 4.818, 6.548], [1.29, 4.928, 7.438], [6.337, 7.238, 14.155], [8.792, 9.518, 9.066], [6.767, 5.337, 23.888], [1.516, 8.091, 22.128], [1.4, -0.103, 16.291], [1.508, 5.363, 21.936], [1.799, 1.434, 17.896], [8.573, 6.604, 17.863], [8.477, 9.398, 18.246], [5.02, 8.093, 22.116], [5.019, 0.118, 21.931], [6.767, 0.087, 23.884], [6.81, 6.703, 19.85], [3.264, 5.338, 23.882], [10.269, 9.211, 22.425], [8.515, 1.374, 23.521], [10.279, 4.302, 20.402], [8.515, 6.622, 23.518], [1.546, 0.329, 19.832], [3.205, 1.508, 20.074], [3.464, 3.442, 16.554], [5.016, 1.375, 23.515], [5.015, 2.841, 22.126], [5.0, 0.424, 19.865], [3.204, 4.226, 20.256], [10.266, 7.775, 23.953], [6.612, 8.913, 16.414], [8.465, 0.317, 19.81], [6.764, 7.778, 23.94], [5.019, 5.668, 19.788], [5.016, 6.628, 23.51], [6.7, 1.372, 15.731], [6.764, 2.528, 23.949], [5.013, 1.75, 18.295], [1.512, 2.838, 22.125], [10.264, 5.334, 23.888], [8.522, 8.088, 22.128], [10.371, 2.415, 17.941], [10.262, 3.957, 22.418], [10.263, 2.526, 23.946], [7.081, 3.849, 16.682], [8.194, 1.51, 18.02], [8.615, 5.432, 19.839], [3.263, 3.959, 22.418], [10.175, 6.75, 19.985], [3.27, 7.777, 23.939], [3.242, 8.205, 18.513], [10.27, 0.085, 23.897], [6.651, 2.917, 18.548], [4.992, 4.237, 18.454], [3.264, 2.527, 23.945], [3.269, 9.21, 22.414], [8.522, 0.112, 21.94], [5.018, 5.362, 21.932], [10.255, 9.443, 20.226], [1.515, 1.374, 23.517], [3.271, 0.086, 23.882], [10.468, 6.013, 15.852], [1.481, 1.592, 15.133], [6.841, 9.445, 20.255], [3.277, 2.969, 18.587], [6.766, 3.959, 22.42], [8.513, 2.834, 22.125], [1.513, 6.624, 23.517], [1.498, 6.949, 18.262], [1.795, 4.135, 14.426], [8.514, 5.362, 21.936], [1.453, 5.463, 19.783], [3.318, 6.721, 19.941], [3.148, 9.441, 20.242], [1.512, 0.116, 21.936], [1.382, 3.929, 18.393], [6.773, 9.21, 22.414], [8.821, 5.028, 16.59], [10.268, 1.44, 19.705], [5.441, 0.043, 11.207], [4.989, 9.475, 18.529], [7.884, 5.123, 14.722], [4.368, 1.371, 12.201], [10.096, 0.683, 16.726], [10.455, 8.681, 16.378], [6.889, 4.172, 20.195], [6.788, 1.482, 20.103], [9.019, 7.432, 13.968], [6.647, 8.242, 18.507], [4.983, 7.074, 17.943], [6.727, 3.095, 14.815], [10.14, 3.372, 15.974], [1.461, 9.492, 18.272], [4.014, 6.211, 15.521], [10.305, 8.132, 18.546], [4.902, 8.036, 15.525], [4.946, 3.734, 14.148], [3.526, 4.477, 15.115], [8.962, 4.006, 18.33], [5.34, 1.141, 9.558], [10.646, 7.533, 14.898], [8.052, 0.048, 16.362], [1.743, 6.97, 13.936]]}, "run_times": ["melt and quench of 2 cells with the learned potential PET-MAD, 64 runs (169 atoms): 3,575 to 5,745 s each on 4 vCPUs (AMD EPYC).", "r²SCAN relaxation, 128 runs (169 atoms): 101 to 1,097 s each on 16 vCPUs (AMD EPYC, Intel Xeon).", "HSE06 single point, 4 runs (169 atoms): 649 to 826 s each on 16 vCPUs (AMD EPYC, Intel Xeon)."]}